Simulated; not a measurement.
{"formula": "Ag2CdGeS4", "space_group": "I-42m", "property": "band gap", "method": {"name": "HSE06, without phonons or spin–orbit coupling, but for the values that name the coupling", "program": "dft", "known_error": "In our tests on 80 compounds of Cu or Ag, HSE06 missed the measured gap by 0.35 eV on average, and was usually too narrow."}, "values": {"band_gap_eV": 1.64, "gap_type": "direct", "valence_top_at": "Γ", "conduction_bottom_at": "Γ", "least_direct_gap_eV": 1.64, "band_gap_with_spin_orbit_eV": 1.61}, "measured": ["Measured on CdAg2GeS4 (Pna21): band gap 2.32 eV (UV/vis/NIR diffuse reflectance).", "Measured on Ag2CdGeS4 (orthorhombic, Pna2_1, Pna21): band gap 2.32 eV.", "Measured on Ag2CdGeS4 (orthorhombic): band gap 2.32 eV.", "Measured on Ag2CdGeS4 (Pna21): optical gap 2.32 eV (at an unstated temperature, by diffuse reflectance spectroscopy)."], "structure": {"cell": {"a": 5.608, "c": 11.711}, "sites": [["Ag", "4d", 0, 0.5, 0.25], ["Cd", "2a", 0, 0, 0], ["Ge", "2b", 0, 0, 0.5], ["S", "8i", 0.2248, 0.2248, 0.3847]], "relaxed_in": "r²SCAN", "starting_structure": "a calculated one from the Alexandria database"}, "ground_state": {"method": "r²SCAN", "program": "dft", "energy_above_hull_meV_per_atom": 15, "band_gap_eV": 0.96, "magnetic_order": "none"}, "notes_on_the_results": {"notes": ["The gap with spin–orbit coupling is HSE06's, less the 0.03 eV that the coupling takes from the gap in r²SCAN on this structure.", "The remaining notes are on the crystal's structure and ground state.", "The crystal lies 15 meV per atom above another structure of this formula, one from the Materials Project in space group Pna2_1."]}, "run_times": {"this_property": ["HSE06 single point with band energies (8 atoms, 75 k-points, bands at 2 k-points): 33 s on 16 vCPUs (AMD EPYC).", "r²SCAN+SOC single point with band energies (8 atoms, 75 k-points, with a search for the band edges): 50 s on 16 vCPUs (AMD EPYC).", "Together these used 22 vCPU-minutes.", "Of these, the runs added for a study of the band edges with spin–orbit coupling used 13 vCPU-minutes."]}}